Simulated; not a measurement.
{"conductor": "Ir (fcc)", "grain_boundary": "asymmetric 52.2° boundary (3 -4 0)/(2 -11 10) (Σ75)", "guest": "O", "series": ["O at the asymmetric 52.2° boundary (3 -4 0)/(2 -11 10) (Σ75) of Ir (fcc)", "3.61 guests per nm² at the asymmetric 52.2° boundary (3 -4 0)/(2 -11 10) (Σ75) of Ir (fcc)"], "method_of_the_energies": "Plane-wave PAW DFT in our DFT code, at 0 K, without vibrations or spin–orbit coupling. The periodic cell has 247 atoms, and two boundaries about 16 Å apart, which an inversion makes alike. r²SCAN relaxed its atoms (to 0.015 eV/Å, on a coarser mesh, and without the program's test for saddles) and its third vector. The energies are single points on a mesh of 18 k-points in the whole zone, in a single layer along the normal, with a Gaussian smearing of 0.15 eV extrapolated to none, and with the search for lower electronic states on. Those in PBEsol and RPBE are on r²SCAN's structures, scaled evenly to each method's own bulk volume. The plane waves fade out smoothly around 570 eV in r²SCAN, 510 eV in PBEsol and 510 eV in RPBE. The segregation energy is the mean cost of moving a guest to the boundary from the perfect crystal, so a negative one favours the boundary. In the perfect crystal the guest has the lowest of 4 forms that r²SCAN relaxed, in holes that a learned potential proposed or in an atom's place. That cell is fixed, and has 144 sites and 70 k-points. Any of the host's atoms that are gained or lost count at the bulk's energy. The clean boundary has the same cutoffs and k-points.", "method_of_the_resistance": "Landauer transmission at zero bias between two semi-infinite perfect crystals, from plane-wave PAW DFT in our DFT code, in r²SCAN, PBEsol, LAK (the meta-GGA of Lebeda, Aschebrock and Kümmel) and PBEsol+SOC (with spin–orbit coupling), all on one structure. The junction's potential comes from a slab of 358 atoms, with about 15 Å or more of each crystal, k-points that span 38 Å or more, a Gaussian smearing of 0.1 eV and no search for lower electronic states. Each crystal's potential comes from a bulk run of its own. The plane waves fade out smoothly around 570 eV in r²SCAN, 510 eV in PBEsol, 570 eV in LAK and 510 eV in PBEsol+SOC. The conductance per area, G, is averaged over the electrons' energies at 300 K, with the atoms at rest, and is summed over 42 inequivalent k-points in r²SCAN, on a fixed mesh of 10×8. With G₁ and G₂ the perfect crystals' ballistic conductances, the specific resistance is 1/G − (1/G₁ + 1/G₂)/2, a formula that takes the arriving electrons' directions to be randomised. 1 fΩ m² is 10⁻¹⁵ Ω m². The junction is one boundary of the periodic cell, cut midway to the next on each side, and not relaxed again. The program's second, refined self-consistent run was left out.", "structure_found_by": "The clean boundary is the lowest that r²SCAN relaxed after a search on learned potentials. Each of its repeats was given 4 guests. 2 independent searches, and one more from their best, made 3,609 trials on the learned NEP89 and PET-MAD-XS, many with annealing, that varied the guests' places and the host's atoms. The learned PET-MAD ranked the best, and another learned potential annealed the lowest again. r²SCAN relaxed 10 candidates, and this is the lowest that ended soundly, as the relaxation's mesh ranked them. No larger repeat was tried, and the search kept the boundary to a layer about 10 Å thick. The host could rebuild, so the added resistance includes any change of the host's own form, and the segregation energy any gain that the clean boundary's search had missed.", "tests": "For three lone O and C atoms at such boundaries in Ru and Cu, finer meshes at the boundary changed the segregation energy by at most 0.025 eV (2.5%). A finer sum over k-points, with 15 Å of each crystal in place of 11, changed the added resistance by at most 3% of itself. Thicker grains weren't tested with a guest. Without one, grains about 1.7 times as thick changed the resistance by 7% in MoSi2, by 4% in Cu and by under 2% in seven other conductors. On 15 ordered grain boundaries in 11 conductors, 25 Å of each crystal in the slab changed the resistance by at most 0.5%. As a second code, SIESTA with TBtrans repeated 21 of our smaller general boundaries and faults in PBEsol, on the same structures and by the same formula. Of those, 9 had guests, and all were drawn at random. Our DFT code's whole resistance differed from SIESTA's by a median 0.9%, and by at most 19%.", "lab_check": "We found no usable measurement of what a known amount of an impurity adds to a boundary's resistance. On elemental metals' clean boundaries this method missed its lab check, as in earlier studies, since real polycrystals resisted up to several times as much. These energies haven't been compared with measurements.", "geometry": {"chosen": "At random, from the boundaries with unlike planes on the two sides that fit a small periodic cell, are turned by over 15° and lie over 10° from a symmetric one, leaving out those near Σ3 to Σ11. It stands for a general boundary, but isn't a draw from a real film's.", "lower grain": {"plane": "(3 -4 0)", "along_x": "[4 3 1]"}, "upper grain": {"plane": "(2 -11 10)", "along_x": "[5 0 -1]"}, "disorientation_deg": 52.2, "that_smallest_equivalent_rotation's_axis_from_the_boundary's_normal_deg": 90, "sigma": 75, "largest_strain_of_either_grain_in_the_plane_percent": 0.0, "r²SCAN_lattice_constants_A": [3.845, 3.845, 3.845]}, "doubts": ["Some of these results are doubtful; see the notes after them."], "guests_per_nm2": 3.61, "segregation_energy_eV": {"r²SCAN": -2.32, "PBEsol": -2.5, "RPBE": -2.18}, "resistance": {"r²SCAN": {"specific_resistance_fOhm_m2": 0.684, "conductance_per_fOhm_m2": 0.8486, "perfect_crystal's_ballistic_conductance_per_fOhm_m2": {"lower grain": 2.04, "upper grain": 2.01}, "percent_of_channels_reflected": {"lower grain": 58.4, "upper grain": 57.8}, "percent_that_must_reflect_for_want_of_a_channel_at_the_same_wavevector_of_this_cell": {"lower grain": 4.0, "upper grain": 3.0}, "change_in_the_resistance_on_every_other_k_point_percent": -0.9}, "PBEsol": {"specific_resistance_fOhm_m2": 0.655, "conductance_per_fOhm_m2": 0.8738, "perfect_crystal's_ballistic_conductance_per_fOhm_m2": {"lower grain": 2.06, "upper grain": 2.03}, "percent_of_channels_reflected": {"lower grain": 57.6, "upper grain": 56.9}, "percent_that_must_reflect_for_want_of_a_channel_at_the_same_wavevector_of_this_cell": {"lower grain": 4.0, "upper grain": 3.0}, "change_in_the_resistance_on_every_other_k_point_percent": -0.5}, "LAK": {"specific_resistance_fOhm_m2": 0.729, "conductance_per_fOhm_m2": 0.8122, "perfect_crystal's_ballistic_conductance_per_fOhm_m2": {"lower grain": 2.01, "upper grain": 1.97}, "percent_of_channels_reflected": {"lower grain": 59.5, "upper grain": 58.8}, "percent_that_must_reflect_for_want_of_a_channel_at_the_same_wavevector_of_this_cell": {"lower grain": 4.0, "upper grain": 3.0}, "change_in_the_resistance_on_every_other_k_point_percent": -1.2}, "PBEsol+SOC": {"specific_resistance_fOhm_m2": 0.701, "conductance_per_fOhm_m2": 0.8213, "perfect_crystal's_ballistic_conductance_per_fOhm_m2": {"lower grain": 1.95, "upper grain": 1.92}, "percent_of_channels_reflected": {"lower grain": 57.8, "upper grain": 57.3}, "percent_that_must_reflect_for_want_of_a_channel_at_the_same_wavevector_of_this_cell": {"lower grain": 4.0, "upper grain": 3.0}, "change_in_the_resistance_on_every_other_k_point_percent": -0.1}}, "its_range_across_methods_as_percent_of_their_mean": 10.6, "resistivity_that_one_such_boundary_across_a_line_every_10_nm_would_add_uOhm_cm": {"r²SCAN": 6.84, "PBEsol": 6.55, "LAK": 7.29, "PBEsol+SOC": 7.01}, "the_clean_boundary": {"r²SCAN_energy_J_m2": 1.83, "specific_resistance_fOhm_m2": {"r²SCAN": 0.587, "PBEsol": 0.573, "LAK": 0.616, "PBEsol+SOC": 0.612}}, "added_resistance": {"fOhm_m2": {"r²SCAN": 0.098, "PBEsol": 0.083, "LAK": 0.113, "PBEsol+SOC": 0.089}, "as_percent_of_the_clean": {"r²SCAN": 16.6, "PBEsol": 14.4, "LAK": 18.3, "PBEsol+SOC": 14.5}, "agreement": "Every method has the resistance rise.", "fOhm_m2_on_every_other_k_point": {"r²SCAN": 0.091, "PBEsol": 0.078, "LAK": 0.104, "PBEsol+SOC": 0.089}}, "the_boundary": {"about": "In r²SCAN, against the perfect crystal with as many atoms. An atom is disturbed if its dozen or so nearest neighbours lie, as a root mean square, over 0.27 Å from their places on either side. Those counts, the distances and the holes are of the host's atoms alone. A guest's neighbours reach to 1.25 times its shortest bond to another element, allowing for the atoms' sizes.", "guests": [{"height_over_the_boundary's_plane_A": 0.2, "neighbours_A": [["Ir", 1.95], ["Ir", 1.98], ["Ir", 2.03]], "Voronoi_volume_A3": 13.4, "Bader_charge_e": -0.9}, {"height_over_the_boundary's_plane_A": 0.5, "neighbours_A": [["Ir", 2.02], ["Ir", 2.08], ["Ir", 2.19]], "Voronoi_volume_A3": 14.4, "Bader_charge_e": -0.87}, {"height_over_the_boundary's_plane_A": 0.3, "neighbours_A": [["Ir", 2.05], ["Ir", 2.07], ["Ir", 2.1], ["Ir", 2.33]], "Voronoi_volume_A3": 13.4, "Bader_charge_e": -0.9}, {"height_over_the_boundary's_plane_A": 0.5, "neighbours_A": [["Ir", 1.95], ["Ir", 1.97], ["Ir", 1.97]], "Voronoi_volume_A3": 13.2, "Bader_charge_e": -0.89}], "the_guest_in_the_bulk": {"sort": "in an atom's place", "neighbours_A": [["Ir", 1.98], ["Ir", 1.98], ["Ir", 1.98]], "Voronoi_volume_A3": 13.6, "Bader_charge_e": -0.85}, "with_the_guests": {"repeat's_area_A2": 110.9, "excess_volume_A3_per_A2": 0.67, "disturbed_atoms_per_nm2": 34.3, "thickness_of_their_layer_A": 6.8, "change_in_pairs_within_3.28_A_per_nm2": {"Ir–Ir": -31.6}, "shortest_distances_A": {"Ir–Ir": {"here": 2.44, "in_the_bulk": 2.72}}, "roomiest_hole's_distance_to_its_atoms_A": {"here": 2.49, "in_the_bulk": 1.92}}, "clean": {"repeat's_area_A2": 110.9, "excess_volume_A3_per_A2": 0.33, "disturbed_atoms_per_nm2": 36.1, "thickness_of_their_layer_A": 7.7, "change_in_pairs_within_3.28_A_per_nm2": {"Ir–Ir": -25.3}, "shortest_distances_A": {"Ir–Ir": {"here": 2.49, "in_the_bulk": 2.72}}, "roomiest_hole's_distance_to_its_atoms_A": {"here": 2.28, "in_the_bulk": 1.92}}}, "structure": {"repeat_in_the_plane_A": [[9.8028, 0.0, 0.0], [2.2622, 11.3109, 0.0]], "lower_crystal": {"fills_the_heights_below_A": 0.0, "vectors_A": [[0.7541, 3.7703, 0.0], [-9.0487, 3.7703, 0.0], [-2.6392, 0.5278, 0.3845]], "atoms_A": [["Ir", -6.221, 11.047, -0.192]]}, "atoms_between_A": [["Ir", 8.483, 0.265, 0.192], ["Ir", 9.993, 7.807, 0.196], ["Ir", 9.243, 4.036, 0.221], ["Ir", 7.35, 8.335, 0.546], ["Ir", 6.602, 4.566, 0.56], ["Ir", 5.844, 0.787, 0.572], ["Ir", 4.708, 8.867, 0.941], ["Ir", 3.952, 5.083, 0.95], ["Ir", 3.208, 1.321, 0.97], ["Ir", 1.324, 5.62, 1.331], ["Ir", 2.077, 9.398, 1.343], ["Ir", 0.562, 1.836, 1.344], ["Ir", 9.241, 9.921, 1.708], ["Ir", 7.729, 2.382, 1.726], ["Ir", 8.485, 6.136, 1.733], ["Ir", 5.831, 6.671, 2.101], ["Ir", 6.6, 10.447, 2.109], ["Ir", 5.1, 2.91, 2.122], ["Ir", 3.193, 7.216, 2.466], ["Ir", 2.434, 3.417, 2.489], ["Ir", 3.95, 10.983, 2.493], ["Ir", 10.363, 7.737, 2.88], ["Ir", 9.62, 3.947, 2.906], ["Ir", 8.843, 0.199, 2.925], ["Ir", 7.7, 8.272, 3.213], ["Ir", 6.224, 0.73, 3.276], ["Ir", 6.985, 4.48, 3.312], ["Ir", 4.322, 4.993, 3.63], ["Ir", 3.575, 1.255, 3.652], ["Ir", 5.082, 8.796, 3.681], ["Ir", 1.693, 5.553, 4.002], ["Ir", 2.458, 9.309, 4.048], ["Ir", 0.907, 1.745, 4.109], ["Ir", 9.63, 9.829, 4.404], ["Ir", 8.871, 6.036, 4.418], ["Ir", 8.096, 2.296, 4.45], ["Ir", 6.206, 6.599, 4.766], ["Ir", 6.99, 10.418, 4.789], ["Ir", 5.457, 2.832, 4.837], ["Ir", 3.587, 7.116, 5.086], ["Ir", 4.382, 10.903, 5.14], ["Ir", 2.801, 3.333, 5.202], ["Ir", 10.018, 3.875, 5.605], ["Ir", 10.771, 7.656, 5.609], ["Ir", 9.217, 0.034, 5.644], ["Ir", 8.156, 8.072, 5.771], ["Ir", 7.349, 4.482, 5.935], ["Ir", 6.568, 0.671, 5.95], ["Ir", 4.682, 4.886, 6.254], ["Ir", 3.912, 1.22, 6.335], ["Ir", 5.667, 8.866, 6.384], ["Ir", 2.132, 5.439, 6.588], ["Ir", 1.237, 1.744, 6.88], ["Ir", 9.659, 9.726, 7.013], ["Ir", 9.314, 6.029, 7.177], ["Ir", 3.446, 10.348, 7.442], ["Ir", 3.615, 7.746, 7.567], ["O", 5.049, 6.31, 7.575], ["O", 7.395, 1.528, 7.676], ["O", 7.187, 4.127, 7.863], ["O", 4.481, 3.7, 7.875], ["Ir", 7.261, 10.838, 7.893], ["Ir", 8.933, 3.258, 7.96], ["Ir", 7.61, 8.219, 8.187], ["Ir", 8.888, 0.256, 8.322], ["Ir", 11.401, 8.856, 8.622], ["Ir", 2.476, 3.5, 8.723], ["Ir", 2.789, 0.789, 8.818], ["Ir", 1.891, 6.239, 8.884], ["Ir", 5.351, 9.317, 9.028], ["Ir", 5.785, 6.661, 9.348], ["Ir", 5.919, 3.971, 9.358], ["Ir", 6.379, 1.291, 9.441], ["Ir", 9.132, 9.926, 9.608], ["Ir", 9.456, 7.21, 9.719], ["Ir", 9.936, 4.598, 9.836], ["Ir", 0.522, 1.944, 9.852], ["Ir", 3.103, 10.526, 10.07], ["Ir", 3.466, 7.786, 10.297], ["Ir", 3.811, 5.13, 10.419], ["Ir", 4.195, 2.401, 10.477], ["Ir", 6.839, 11.027, 10.575], ["Ir", 7.244, 8.339, 10.777], ["Ir", 7.605, 5.63, 10.847], ["Ir", 7.959, 2.982, 10.865], ["Ir", 8.37, 0.316, 11.065], ["Ir", 11.012, 8.905, 11.261], ["Ir", 1.572, 6.213, 11.468], ["Ir", 1.955, 3.529, 11.5], ["Ir", 2.319, 0.829, 11.587], ["Ir", 4.968, 9.47, 11.77], ["Ir", 5.365, 6.774, 11.929], ["Ir", 5.729, 4.078, 12.011], ["Ir", 6.102, 1.393, 12.093], ["Ir", 8.755, 10.025, 12.295], ["Ir", 9.108, 7.319, 12.412], ["Ir", 9.487, 4.629, 12.51], ["Ir", 9.87, 1.953, 12.592], ["Ir", 2.68, 10.572, 12.768], ["Ir", 3.093, 7.891, 12.969], ["Ir", 3.471, 5.195, 13.084], ["Ir", 3.833, 2.494, 13.163], ["Ir", 6.486, 11.129, 13.285], ["Ir", 6.861, 8.445, 13.46], ["Ir", 7.234, 5.733, 13.562], ["Ir", 7.61, 3.044, 13.655], ["Ir", 7.991, 0.374, 13.802], ["Ir", 10.622, 8.987, 13.945], ["Ir", 10.993, 6.301, 14.099], ["Ir", 1.586, 3.602, 14.179], ["Ir", 1.953, 0.91, 14.293], ["Ir", 4.598, 9.549, 14.451], ["Ir", 4.983, 6.859, 14.599], ["Ir", 5.352, 4.155, 14.699], ["Ir", 5.731, 1.464, 14.831], ["Ir", 8.368, 10.098, 14.976], ["Ir", 8.743, 7.405, 15.097], ["Ir", 9.129, 4.706, 15.197], ["Ir", 9.507, 2.021, 15.309], ["Ir", 2.332, 10.645, 15.479], ["Ir", 2.703, 7.962, 15.632], ["Ir", 3.09, 5.267, 15.737], ["Ir", 3.467, 2.569, 15.832], ["Ir", 6.107, 11.197, 15.987]], "upper_crystal": {"fills_the_heights_above_A": 16.051, "vectors_A": [[9.8028, 0.0, 0.0], [2.2622, 11.3109, 0.0], [0.377, -2.6895, 0.1282]], "atoms_A": [["Ir", 3.844, -0.114, 15.987]]}}, "notes_on_the_results": {"doubts": ["The host has changed its form, which the added resistance includes. With the guests taken out again, r²SCAN relaxes it to 1.99 eV a repeat above the clean form, where it has 0.613 fΩ m² against the clean form's 0.587."]}, "run_times": ["search for the boundary's low forms, on the learned potentials NEP89, PET-MAD-XS and PET-MAD, 3 runs: 3,925 to 3,980 s each on 32 vCPUs (AMD EPYC).", "anneals by molecular dynamics, and relaxations with a learned potential, and not DFT (247 atoms): 579 s on one shared H100.", "r²SCAN relaxation of a form of the boundary, in our DFT code, 10 runs (247 to 249 atoms): 22 to 42 s each on one H100.", "r²SCAN relaxation of the clean boundary, in our DFT code (239 atoms): 13 s on one H200.", "relaxations of the guest in the perfect crystal's holes, on the learned potential PET-MAD (145 atoms): 149 s on 32 vCPUs (AMD EPYC).", "r²SCAN relaxation of the guest in the perfect crystal, in our DFT code, 4 runs (144 to 145 atoms): 18 to 30 s each on one H200.", "r²SCAN single point of the perfect supercell, in our DFT code, 2 runs (144 atoms): 12 to 70 s each on one H200.", "r²SCAN single point of the guest in the perfect crystal, in our DFT code (144 atoms): 111 s on one H200.", "PBEsol relaxation of the bulk, in our DFT code (1 atoms): 6 s on 16 vCPUs (AMD EPYC).", "PBEsol single point of the guest in the perfect crystal, in our DFT code (144 atoms): 69 s on one H200.", "PBEsol single point of the perfect supercell, in our DFT code (144 atoms): 47 s on one H200.", "RPBE relaxation of the bulk, in our DFT code (1 atoms): 9 s on 16 vCPUs (AMD EPYC).", "RPBE single point of the guest in the perfect crystal, in our DFT code (144 atoms): 69 s on one H200.", "RPBE single point of the perfect supercell, in our DFT code (144 atoms): 40 s on one H200.", "r²SCAN single point of the bicrystal with its guests, in our DFT code (247 atoms): 109 s on one H100.", "r²SCAN single points of the grains' perfect crystals, in our DFT code (1 atoms): 13 s on one H200.", "PBEsol single point of the bicrystal with its guests, in our DFT code (247 atoms): 53 s on one H100.", "PBEsol single points of the grains' perfect crystals, in our DFT code (1 atoms): 9 s on one H200.", "RPBE single point of the bicrystal with its guests, in our DFT code (247 atoms): 52 s on one H100.", "RPBE single points of the grains' perfect crystals, in our DFT code (1 atoms): 13 s on one H200.", "r²SCAN single point of the bicrystal, in our DFT code (239 atoms): 85 s on one H200.", "PBEsol single point of the bicrystal, in our DFT code (239 atoms): 45 s on one H200.", "RPBE single point of the bicrystal, in our DFT code (239 atoms): 49 s on one H200.", "r²SCAN transmission in our DFT code, 2 runs (354 to 358 atoms): 376 to 379 s each on one H100.", "PBEsol transmission in our DFT code (358 atoms): 311 s on one H100.", "LAK transmission in our DFT code (358 atoms): 396 s on one H100.", "transmission in our DFT code, with no result as it ran out of memory: 233 s on one H100.", "PBEsol+SOC transmission in our DFT code, in which at least one calculation stopped for want of memory, 2 runs: 6 to 2,655 s each on 32 vCPUs (Intel Xeon).", "PBEsol+SOC transmission in our DFT code, 2 runs (354 to 358 atoms): 4,521 to 4,566 s each on one H100.", "r²SCAN transmission in our DFT code (354 atoms): 348 s on one H200.", "PBEsol transmission in our DFT code (354 atoms): 281 s on one H200.", "LAK transmission in our DFT code (354 atoms): 348 s on one H200.", "transmission in our DFT code, with no result as it ran out of memory: 138 s on one H200.", "r²SCAN relaxation of the boundary with its guests taken out again, in our DFT code (239 atoms): 31 s on one H100."]}